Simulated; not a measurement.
{"formula": "NaCu2F6", "space_group": "C2/m", "property": "magnetic ground state among collinear orders", "method": {"name": "r²SCAN", "program": "dft", "known_error": "On insulators without a U in our tests, it told rightly whether a magnet has a net moment or is an antiferromagnet in 124 of 135, missed measured ordered moments by 0.4 μB on average, and gave an order to 9 of 22 that really have none. Its competing phases and elements may have used any of our builds. Put on one zero, their energies agreed within 0.13 meV per atom in nine of ten, but about one magnetic run in fifty ended in another state."}, "notes": ["The moments are spins alone, and a site's is that within a sphere whose radius is about 0.4 of its atom's shortest bond.", "A label such as F1 counts that element's sites, in the structure's order."], "caution": "Some of these results are doubtful; see the notes after them.", "structure": {"cell": {"a": 5.039, "b": 9.109, "c": 4.82, "beta": 90.7}, "sites": [["Na", "2a", 0, 0, 0], ["Cu", "4h", 0, 0.3324, 0.5], ["F", "4i", 0.3591, 0, 0.7092], ["F", "8j", 0.188, 0.1804, 0.2806]], "relaxed_in": "r²SCAN", "starting_structure": "a calculated one from the Alexandria database"}, "values": {"magnetic_order": "ferromagnetic", "kind_of_order_is_decided_in_this_method": false, "net_moment_μB_per_formula_unit": 3.0, "magnetisation_T": 0.32, "site_moments_μB": {"Cu": 1.03, "F1": 0.15, "F2": 0.16}, "list_of_orders": [{"order": "spins opposed in none of the Cu–Cu pairs at 2.93 Å, all at 4.82 Å and all at 5.62 Å", "energy_meV_per_magnetic_atom": -0.2}, {"order": "parallel spins", "energy_meV_per_magnetic_atom": 0}, {"order": "spins opposed in half of the Cu–Cu pairs at 2.93 Å, half at 4.82 Å and none at 5.62 Å", "energy_meV_per_magnetic_atom": 1.9}, {"order": "spins opposed in half of the Cu–Cu pairs at 2.93 Å, none at 4.82 Å and half at 5.62 Å", "energy_meV_per_magnetic_atom": 2.0}, {"order": "spins opposed in all of the Cu–Cu pairs at 2.93 Å, all at 4.82 Å and none at 5.62 Å", "energy_meV_per_magnetic_atom": 4.3}]}, "ground_state": {"method": "r²SCAN", "program": "dft", "energy_above_hull_meV_per_atom": 0}, "notes_on_the_results": {"notes": ["By their coarse meshes of k-points, the list's energies can be several meV off.", "The magnetic order is undecided, since the lowest states are too close to rank with confidence. One of them has opposed spins and no net moment, and the values are for another.", "No state is clearly lower than this one, of those found from 16 collinear starts. The list's distances and energies, per Cu, are from rougher runs with fewer k-points, on the structure relaxed from parallel spins. With the full k-points, and relaxed only where that promised a gain, the best other state lies 0.2 meV per Cu lower. That is so slight that parallel spins are shown by convention. The gap depends on the order: in r²SCAN and on the same k-points, another state, with opposed spins and no net moment, has a gap that is 0.08 eV wider. The list leaves out further states, from +2.0 up.", "Without a U, the gap in r²SCAN of a compound with moments on an open d shell can be several times too narrow."]}}